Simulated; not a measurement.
{"formula": "MgZrAu", "space_group": "P6_3/mmc", "property": "optical response and colour of a metal", "method": {"name": "r²SCAN", "program": "dft", "known_error": "In our tests on 21 metals, its reflectance near 633 nm missed the measured one by 4 percentage points in the median, but by 19 to 28 in copper, TiN and AuAl₂, and in an earlier test by 38 in VN."}, "notes": ["The spectrum is that of independent particles, without local fields or spin–orbit coupling. The free electrons' damping isn't calculated, but taken as 0.1 eV. The transitions between bands are smeared by 0.1 eV, and their lifetimes, which would smooth peaks and dips, are left out.", "A reflectance is a flat surface's at normal incidence, and the colour is that of its mirror reflection in daylight. They and ε are means over polarisations. The film is free-standing and has that mean ε, and the sunlight is AM1.5G. The sphere is far smaller than the wavelength, and a value for a range is a mean over photon energy. The dip is the lowest clear local minimum from 390 to 750 nm, and its place is only rough.", "r²SCAN puts the filled d bands of Au too high, so any transitions from them begin too low, in a true metal by some tenths of an eV.", "The lowest plasmon is taken as the first energy at which ε₁ rises through zero with an ε₂ under 2, or under 5 if that zero is sharp. The strongest peak of energy loss can lie far higher. Over 8 eV ε₁ often grazes zero, so the plasmon can be many eV wide, and another zero could have counted. Its energy hasn't been tested against measurement."], "structure": {"cell": {"a": 4.819, "c": 5.885}, "sites": [["Mg", "2a", 0, 0, 0], ["Zr", "2c", "1/3", "2/3", 0.25], ["Au", "2d", "1/3", "2/3", 0.75]], "relaxed_in": "r²SCAN", "starting_structure": "a guess, made by putting other elements into another crystal's structure, and relaxing or resizing it with learned potentials"}, "values": {"unscreened_plasma_energy_of_free_electrons_eV": 3.96, "least_unscreened_plasma_energy_over_polarisations_eV": 3.28, "polarisation_of_plasmon_and_onset": "along c", "lowest_plasmon_eV": 12.68, "interband_onset_eV": null, "reflectance_percent": {"450 nm": 52, "550 nm": 51, "633 nm": 52, "650 nm": 52}, "permittivity_at_633_nm": {"ε1": 3.1, "ε2": 21}, "dip_in_reflectance": {"wavelength_nm": 510, "reflectance_percent": 46}, "interband_ε2": {"0.5 eV": 62, "0.75 eV": 37, "1 eV": 18, "1.25 eV": 13, "1.5 eV": 14, "2 eV": 21, "3 eV": 15, "5 eV": 5.6}, "colour_CIELAB": {"L*": 77, "a*": 4, "b*": 0, "C*": 4}, "sunlight_absorbed_by_an_opaque_piece_percent": 45, "daylight_through_a_10_nm_film_percent": 25, "width_of_hyperbolic_range_eV": 0.0, "absorption_of_a_small_sphere_in_water_um2_per_um3": {"400 to 700 nm": 15, "700 to 1350 nm": 7.2}, "mean_interband_ε2_from_800_to_2500_nm": 26}, "ground_state": {"method": "r²SCAN", "program": "dft", "energy_above_hull_meV_per_atom": 0, "magnetic_order": "none"}, "notes_on_the_results": {"notes": ["The free electrons' plasma energy is 3.96 eV (3.3 across c and 5.1 along c). The plasmon is given for light polarised along c, where the crystal conducts best. That polarisation's ε₁ first rises through zero at 1.71 eV, but with an ε₂ of 14 that is too damped to count as a plasmon. The lowest zero that is sharp, or has little loss, is the plasmon at 12.68 eV.", "Up to 8 eV, the mean ε₂ of the transitions between bands has local peaks of 21 at 1.9 eV and 11 at 6.8 eV. For light polarised along c, the ε₂ of the transitions between bands is already over 1 at 0.3 eV, the lowest energy that is looked at, so no onset is given. A clear window, in which it stays under 1 just above the plasmon, is looked for only where the plasmon lies under 5 eV.", "At 633 nm, depending on the polarisation, it reflects 54% across c and 49% along c, a contrast of 5 points.", "Between 0.5 and 5 eV, a small sphere of it in water absorbs with its most prominent peak at 4.33 eV, where its cross-section for each volume is 60 μm² per μm³ and ε is −1.1 + 4.0i for the polarisation that absorbs most. The sphere's plasmon needs ε₁ near −3.5 and a small ε₂.", "From 3.86 eV to 4.53 eV, ε₁ is negative for one polarisation and positive for another, and that is the widest of several such stretches. But to count as hyperbolic it has to be larger in size than ε₂ in both, and no such range is 0.05 eV wide. Within that stretch it comes nearest at 4.44 eV, where ε is 1.0 + 6.8i across c and −0.55 + 3.5i along c.", "The remaining notes are on the crystal's structure and ground state.", "The crystal's relaxation began in space group Pnma with 12 atoms in the primitive cell, and ended within 0.03 Å of the higher symmetry of space group P6_3/mmc."]}, "run_times": {"this_property": ["r²SCAN single point with independent-particle optics (6 atoms, 648 k-points, 87 bands, k·p interpolation between the k-points): 39 s on 4 vCPUs (AMD EPYC)."]}}